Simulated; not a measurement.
{"formula": "YRuCu", "space_group": "Imma", "property": "Mössbauer parameters", "of": {"nucleus": "99Ru"}, "method": {"name": "r²SCAN", "program": "dft", "known_error": "In our tests its isomer shifts missed 11 measured ones by 0.06 mm/s on average, of a range of 1.9."}, "notes": ["The parameters are for atoms at rest. Velocities are for the γ ray of 89.4 keV. The coupling is eQVzz, for the excited level's tabulated quadrupole moment Q of +231 mb (Stone, IAEA, INDC(NDS)-0833, 2021).", "The isomer shift is against Ru metal, from the density at the nucleus by a straight line that is fitted to the measured shifts of 11 sites. Four of those are complex ions, which we calculated in salts of our own choice. We haven't compared this nucleus's calculated couplings with measured ones."], "values": {"sites": {"Ru": {"isomer_shift_mm_per_s": 0.05, "quadrupole_coupling_mm_per_s": -0.35, "Vzz_1e21_V_per_m2": -4.53, "asymmetry": 0.38, "Vzz_axis": "at 69° to its shortest bond (to Ru)"}}}, "structure": {"cell": {"a": 5.087, "b": 5.147, "c": 7.78}, "sites": [["Y", "4e", 0, 0.25, 0.6275], ["Ru", "4a", 0, 0, 0], ["Cu", "4c", 0.25, 0.25, 0.25]], "relaxed_in": "r²SCAN", "starting_structure": "a calculated one from the Alexandria database"}, "ground_state": {"method": "r²SCAN", "program": "dft", "energy_above_hull_meV_per_atom": 0, "magnetic_order": "none"}, "notes_on_the_results": {"notes": ["By Löwdin's projections, Ru's d orbitals hold 7.48 electrons, and dxy + dx²−y² − (dxz + dyz)/2 − dz² is +0.03, with z along the axis of Vzz. These counts move charge from anions to cations, so they compare only between sites with like neighbours, and to about 0.03 electron. A positive imbalance makes Vzz more positive, but uneven p orbitals, which aren't counted, often outweigh it."]}, "run_times": {"this_property": ["r²SCAN single point with electric field gradients, 2 runs (6 atoms): 11 s (1,944 k-points) and 19 s (3,840 k-points) on 16 vCPUs (AMD EPYC).", "r²SCAN single point (6 atoms, 10×10×10 k-mesh): 25 s on 4 vCPUs (AMD EPYC).", "Together these used 9.7 vCPU-minutes."]}}